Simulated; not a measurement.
{"formula": "MgCo3MnO8", "space_group": "C2", "property": "Bader charges", "method": {"name": "r²SCAN+U (U = 2.3 eV on Co and 1.7 eV on Mn), with Bader's analysis of the density", "program": "our DFT code", "known_error": "In our tests on over 100 crystals, our DFT code's and VASP's mean charges of an element differed by 0.01 e in the median, and by about 0.3 e at most, in perchlorates, where our DFT code's match a calculation with all the electrons."}, "notes": ["Sites are numbered by element in the order of the structure's list, and are given only where an element's atoms differ by 0.05 e or more.", "A Bader charge is not an oxidation state: in a salt it's usually smaller, and in an alloy it also counts how the atoms share the space.", "Our own script averages the atoms' charges, and gives any maximum of the density on a bond between two like atoms of a non-metal or metalloid to those atoms.", "The remaining notes are on the crystal's structure and ground state.", "In our tests on oxides, the gap in r²SCAN with a U missed measured ones by 0.5 eV on average, and was about as often too wide as too narrow.", "r²SCAN+U can choose the wrong magnetic order, or give one to a crystal that really has none."], "values": {"mean_charges_e": {"Mg": 1.78, "Co": 1.54, "Mn": 2.01, "O": -1.05}, "charges_of_unlike_sites_e": {"Co1": 1.68, "Co2": 1.47, "O1": -1.12, "O2": -1.06, "O3": -0.93, "O4": -1.09}, "mean_basin_volumes_Å3": {"Mg": 5.0, "Co": 7.0, "Mn": 6.7, "O": 12.5}}, "structure": {"cell": {"a": 9.68, "b": 5.608, "c": 6.811, "beta": 134.11}, "sites": [["Mg", "2a", 0, 0, 0], ["Co", "2b", 0, 0.7515, 0.5], ["Co", "4c", 0.2395, 0.496, 0.4756], ["Mn", "2b", 0, 0.2427, 0.5], ["O", "4c", 0.0661, 0.2331, 0.2936], ["O", "4c", 0.0677, 0.7589, 0.2967], ["O", "4c", 0.1788, 0.9928, 0.7047], ["O", "4c", 0.1841, 0.4975, 0.6942]], "relaxed_in": "r²SCAN+U (U = 2.3 eV on Co and 1.7 eV on Mn)", "starting_structure": "a calculated one from the Materials Project"}, "ground_state": {"method": "r²SCAN+U", "program": "our DFT code", "energy_above_hull_meV_per_atom": 79, "magnetic_order": "antiferromagnetic"}, "notes_on_the_results": {"notes": ["The remaining notes are on the crystal's structure and ground state.", "Another structure of this formula, one from the Materials Project in space group Cm, lies 11 meV per atom below the crystal."]}, "run_times": {"this_property": ["Our DFT code, r²SCAN+U single point with Bader charges (26 atoms, 160 k-points, spin-polarised): 4.2 min on 16 vCPUs (AMD EPYC)."]}}